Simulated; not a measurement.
{"formula": "FePt", "space_group": "Cm", "property": "band gap", "method": {"name": "HSE06, without phonons or spin–orbit coupling", "program": "dft", "known_error": "In our tests HSE06 closed several narrow gaps, of up to 0.3 eV, and an optical one of 0.75 eV. A zero can also be false where the real crystal has a lower symmetry."}, "notes": ["The remaining notes are on the crystal's structure and ground state.", "r²SCAN puts the magnetic metals Cr, Fe and Co too low in energy beside many of their compounds, so one that has been made can seem unstable, most of all where that element is among its competing phases.", "r²SCAN can give a metal moments that are too large, or that the real one lacks, and can choose the wrong order."], "caution": "The crystal's structure or ground state is in some doubt; see the notes after the results.", "structure": {"cell": {"a": 9.942, "b": 2.737, "c": 6.52, "beta": 108.26}, "sites": [["Fe", "2a", 0, 0, 0], ["Fe", "2a", 0.0537, 0, 0.5939], ["Fe", "2a", 0.3751, 0, 0.287], ["Pt", "2a", 0.3463, 0, 0.673], ["Pt", "2a", 0.6493, 0, 0.3269], ["Pt", "2a", 0.7181, 0, 0.942]], "relaxed_in": "r²SCAN", "starting_structure": "a calculated one from the Alexandria database"}, "values": {"band_gap_eV": 0.0}, "measured": ["Measured on PtFe (P4/mmm): band gap 0 eV (metallic, no gap)."], "ground_state": {"method": "r²SCAN", "program": "dft", "energy_above_hull_meV_per_atom": 92, "band_gap_eV": 0.0, "band_gap_with_spin_orbit_eV": 0.0, "magnetic_order": "ferromagnetic"}, "notes_on_the_results": {"notes": ["Neither spin has a gap at the Fermi level in HSE06.", "The remaining notes are on the crystal's structure and ground state.", "The crystal lies 92 meV per atom above another structure of this formula, a measured one (COD 1540807) in space group P4/mmm."]}, "run_times": {"this_property": ["HSE06 single point with band energies (6 atoms, 225 k-points, bands at 15 k-points, spin-polarised): 2.9 min on 16 vCPUs (Intel Xeon).", "HSE06 single point (6 atoms, 225 k-points, spin-polarised): 48 s on 16 vCPUs (AMD EPYC).", "Together these used 59 vCPU-minutes."]}}